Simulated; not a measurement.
{"formula": "Ba2Zn3Al", "space_group": "Cm", "property": "Bader charges", "method": {"name": "r²SCAN, with Bader's analysis of the density", "program": "our DFT code", "known_error": "In our tests on over 100 crystals, our DFT code's and VASP's mean charges of an element differed by 0.01 e in the median, and by about 0.3 e at most, in perchlorates, where our DFT code's match a calculation with all the electrons."}, "notes": ["Sites are numbered by element in the order of the structure's list, and are given only where an element's atoms differ by 0.05 e or more.", "A Bader charge is not an oxidation state: in a salt it's usually smaller, and in an alloy it also counts how the atoms share the space.", "Our own script averages the atoms' charges, and gives any maximum of the density on a bond between two like atoms of a non-metal or metalloid to those atoms.", "Electrons between the atoms, as in an electride, count as an atom's unless the density has a maximum there."], "values": {"mean_charges_e": {"Ba": 1.13, "Zn": -0.76, "Al": 0.01}, "charges_of_unlike_sites_e": {"Zn1": -0.96, "Zn2": -0.62, "Zn3": -0.7}, "mean_basin_volumes_Å3": {"Ba": 30.1, "Zn": 27.1, "Al": 23.2}}, "structure": {"cell": {"a": 11.352, "b": 4.596, "c": 8.103, "beta": 128.76}, "sites": [["Ba", "2a", 0, 0, 0], ["Ba", "2a", 0.1183, 0, 0.6669], ["Zn", "2a", 0.3423, 0, 0.5111], ["Zn", "2a", 0.4141, 0, 0.2525], ["Zn", "2a", 0.7723, 0, 0.1551], ["Al", "2a", 0.7077, 0, 0.4192]], "relaxed_in": "r²SCAN", "starting_structure": "a calculated one from the Alexandria database"}, "ground_state": {"method": "r²SCAN", "program": "our DFT code", "energy_above_hull_meV_per_atom": 30, "magnetic_order": "none"}, "run_times": {"this_property": ["Our DFT code, r²SCAN single point with Bader charges (6 atoms, 576 k-points): 36 s on 4 vCPUs (AMD EPYC)."]}}